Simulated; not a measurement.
{"formula": "Dy3CuGeSe7", "space_group": "P6_3", "property": "point defect", "of": {"defect": "interstitial H"}, "method": {"name": "HSE06 supercell at one k-point, with the atoms held where r²SCAN left them after a search in PBEsol, and corrected for its size", "program": "VASP 6.6.1, with our DFT code for the band gap and the permittivities, and pydefect 0.10.1 for the correction", "known_error": "Hydrogen's levels were 0.09 eV from measured ones on average in eight semiconductors."}, "notes": ["Charges from +1 to −1 were calculated, in a supercell of 48 atoms whose images lie 10.2 Å apart. There, at one mean-value k-point, away from Γ, VASP relaxed eleven defect structures with PBEsol, and then, with r²SCAN, the best at each charge that the defect held. A relaxation stops, often at its first step in the second functional, once it is predicted to gain under 4 meV more in the first or 8 meV in the second, and that gain is counted. One that runs out of steps may have up to 50 meV left. The size correction (after Kumagai and Oba) uses a static permittivity of 16.3 to 16.6 by axis.", "Only its likeliest places were calculated, so a lower one may have been missed. Only the nearest neighbours are listed, so longer bonds may be left out.", "The remaining notes are on the crystal's structure and ground state.", "Dy is calculated as trivalent, with its 4f electrons held in the core, so their moment and levels are left out. Its PAW file is pslibrary's, regenerated with an added f projector that was set by agreement with VASP.", "r²SCAN puts Cu's and Ag's filled d levels too high, so such a compound's gap is typically 0.6 to 1.1 eV too narrow, and can close."], "values": {"host_band_gap_eV": 2.04, "stable_charges": [1, -1], "transition_levels": [{"charges": "+1/-1", "above_valence_band_eV": 1.09, "below_conduction_band_eV": 0.95}]}, "structure": {"cell": {"a": 10.234, "c": 6.168}, "sites": [["Dy", "6c", 0.1411, 0.3574, 0], ["Cu", "2a", 0, 0, 0.4271], ["Ge", "2b", "1/3", "2/3", 0.5832], ["Se", "2b", "1/3", "2/3", 0.2031], ["Se", "6c", 0.0931, 0.5719, 0.746], ["Se", "6c", 0.107, 0.262, 0.4485]], "relaxed_in": "r²SCAN", "starting_structure": "a measured one from the Crystallography Open Database"}, "ground_state": {"method": "r²SCAN", "program": "our DFT code", "energy_above_hull_meV_per_atom": 7, "magnetic_order_without_4f_moments": "none"}, "notes_on_the_results": {"notes": ["VASP then ran HSE06 on three of the defect's structures and on the perfect cell, with the atoms held. Those are the states that were stable in r²SCAN or might become so, and the hybrid hasn't tested any other charge. The valence-band top is the perfect cell's highest level, moved by r²SCAN's step from its k-point to the true top, and the gap of 2.0 eV is HSE06's by our DFT code. The 4f electrons of Dy are held in the core, so any band edge, level or trapping that they would bring is left out.", "As the Fermi level rises through the gap, the defect's charge goes from +1 to −1. (+1/−1) lies 1.09 eV above the valence-band top and 0.95 eV below the conduction-band bottom. It takes more than one electron at once (negative U), and there the charge 0 lies 0.64 eV higher.", "Counting from the valence-band top, the study from r²SCAN's energies, in the same gap, has (+1/−1) at 1.06 eV.", "At a charge of +1, it has 2 Se at 1.66 to 1.94 Å. At a charge of −1, it has 2 Dy at 1.99 to 2.03 Å."]}, "run_times": {"this_property": ["Our DFT code, r²SCAN single point (24 atoms, 36 k-points): 47 s on 4 vCPUs (AMD EPYC).", "Our DFT code, HSE06 single point with band energies (24 atoms, 45 k-points, bands at 2 k-points): 5.0 min on 32 vCPUs (AMD EPYC).", "Our DFT code, r²SCAN single point with band energies (24 atoms, 45 k-points, bands at 4 k-points): 56 s on 4 vCPUs (AMD EPYC).", "Our DFT code, r²SCAN DFPT Γ-point phonons, permittivity and Born charges with their ground state (24 atoms, 45 k-points, 288-point k-mesh for the field's response in a reduced basis): 59 min on 16 vCPUs (AMD EPYC).", "pydefect, finite-size charge corrections, 13 runs: 2 to 3 s each on 4 vCPUs, summing to 30 s.", "Its runs, timed or not, include those on the perfect crystal, and the semilocal search for the defect's structures."]}}